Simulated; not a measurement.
{"formula": "RbK2AgO2", "space_group": "Pnnm", "property": "electric field gradients and quadrupole couplings", "method": {"name": "r²SCAN", "program": "dft", "known_error": "In our tests on 74 crystals, 83 quadrupole couplings of various elements lay typically 10% from the measured ones, and within 25% four times in five, though small ones can be far off."}, "notes": ["The gradients are for atoms at rest. Vzz is the tensor's principal value of largest size. A coupling is the size of eQVzz/h, for the isotope's tabulated quadrupole moment Q (Stone, IAEA, INDC(NDS)-0833, 2021).", "The remaining notes are on the crystal's structure and ground state.", "r²SCAN puts Cu's and Ag's filled d levels too high, so such a compound's gap is typically 0.8 to 1.5 eV too narrow, and can close."], "values": {"sites": {"Rb": {"Vzz_1e21_V_per_m2": 13.0, "asymmetry": 0.25, "isotope": "87Rb", "quadrupole_coupling_size_MHz": 41.9, "highest_NQR_line_MHz": 21.1}, "K": {"Vzz_1e21_V_per_m2": 4.73, "asymmetry": 0.12, "Vzz_axis": "at 78° to its shortest bond (to O)", "isotope": "39K", "quadrupole_coupling_size_MHz": 6.9, "highest_NQR_line_MHz": 3.46}, "Ag": {"Vzz_1e21_V_per_m2": -26.0, "asymmetry": 0.06}, "O": {"Vzz_1e21_V_per_m2": 8.32, "asymmetry": 0.28, "isotope": "17O", "quadrupole_coupling_size_MHz": 5.15, "highest_NQR_line_MHz": 1.52}}}, "structure": {"cell": {"a": 5.861, "b": 11.004, "c": 4.338}, "sites": [["Rb", "2a", 0, 0, 0], ["K", "4g", 0.3908, 0.2408, 0], ["Ag", "2c", 0, 0.5, 0], ["O", "4g", 0.2448, 0.629, 0]], "relaxed_in": "r²SCAN", "starting_structure": "a calculated one, made by putting other elements into a structure from the Materials Project or the Crystallography Open Database and relaxing it with the learned potential PET-OMat"}, "ground_state": {"method": "r²SCAN", "program": "dft", "energy_above_hull_meV_per_atom": 5, "magnetic_order": "none"}, "notes_on_the_results": {"notes": ["Among the atoms of K, Vzz lies along 2 different directions."]}, "run_times": {"this_property": ["r²SCAN single point with electric field gradients (12 atoms, 140 k-points): 20 s on 4 vCPUs (Intel Xeon)."]}}